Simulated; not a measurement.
{"formula": "Lu3Ni6Si2", "space_group": "Im-3m", "property": "orbital make-up of the electronic states", "method": {"name": "r²SCAN, with Löwdin's projections of the states", "program": "our DFT code", "known_error": "In our tests on 61 crystals, our DFT code and VASP agreed within 0.05 eV on a centre and 1 point on a share nine times in ten, but another choice of orbitals often changes a share by 10 to 60% of itself, and typically moves a centre by 0.1 eV, or by 0.3 for an early metal's d and 0.7 for a metal's p."}, "notes": ["Our DFT code projects the states on free atoms' orbitals, made orthogonal by Löwdin's method, and our own script averages over energy, so counts and shares are approximate.", "A shell's centre is the mean energy of the middle 80% of its filled states, over all its element's atoms, and its marks are the means around their 10% and 90% points. Its count includes its share of the bonds, so a formally empty shell has one too.", "Energies are from the Fermi level, and states are counted down to −12 eV, or −17 for Lu 5d and Si 3p. A shell may have gaps between its marks, so its centre is a mean and needn't be a level. Weight in a distant band can pull a mark far out, and the centre too.", "Densities of states are of both spins, and are converged to about 5%, except beside narrow peaks and in dips. Those at the Fermi level are averaged over about 0.1 eV, so beside a steep edge they take in its tail.", "The rest of the states lies in shells that aren't named, such as most elements' outer s, or in no orbital, as between the atoms. Most metals' empty p shells aren't projected on, so their neighbours' counts and shares take in part of that weight.", "The d shell of Lu is wide enough to take in part of the neighbours' states, so its weight in the filled states and at the Fermi level can be too high.", "r²SCAN puts Lu's filled 4f levels too high, so their centre is too shallow.", "These states are calculated without spin–orbit coupling, which would split Lu 4f."], "values": {"filled_shells": {"Lu 5d": {"electrons_per_atom": 2.3, "centre_eV": -2.8, "lower_mark_eV": -7.0, "upper_mark_eV": -0.5}, "Lu 4f": {"electrons_per_atom": 14.0, "centre_eV": -4.57, "lower_mark_eV": -4.6, "upper_mark_eV": -4.5}, "Ni 3d": {"electrons_per_atom": 8.9, "centre_eV": -2.26, "lower_mark_eV": -3.9, "upper_mark_eV": -1.0}, "Si 3p": {"electrons_per_atom": 3.1, "centre_eV": -4.1, "lower_mark_eV": -6.2, "upper_mark_eV": -0.9}}, "states_at_the_fermi_level_per_eV_per_atom": 0.27, "mean_states_per_eV_per_atom_in_ranges_from_the_fermi_level": {"−1.5 to 0 eV": 1.06, "−0.3 to 0 eV": 0.4, "0 to 0.3 eV": 0.79, "0 to 1.5 eV": 0.49}, "shares_at_the_fermi_level_percent": {"Ni 3d": 50, "Lu 5d": 21, "Si 3p": 18, "the rest": 10}, "states_at_the_fermi_level_per_eV_per_atom_of_its_element": {"Lu 5d": 0.21, "Lu 4f": 0.003, "Ni 3d": 0.25, "Si 3p": 0.27}}, "structure": {"cell": {"a": 8.59}, "sites": [["Lu", "12e", 0.286, 0, 0], ["Ni", "24h", 0, 0.3306, 0.3306], ["Si", "8c", 0.25, 0.25, 0.25]], "relaxed_in": "r²SCAN", "starting_structure": "a calculated one from the Materials Project"}, "ground_state": {"method": "r²SCAN", "program": "our DFT code", "energy_above_hull_meV_per_atom": 0, "magnetic_order": "none"}, "notes_on_the_results": {"notes": ["Within 1.5 eV of the Fermi level the density of states, per eV and atom and averaged over about 0.1 eV, is highest (2.70) at −1.45 eV. Within 1.5 eV of the Fermi level it is lowest (0.19) at +0.85 eV."]}, "run_times": {"this_property": ["Our DFT code, r²SCAN single point with density of states (22 atoms, 6×6×6 k-mesh, 11×11×11 k-mesh for the density of states): 40 s on 16 vCPUs (AMD EPYC)."]}}